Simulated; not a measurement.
{"formula": "Ba2Pd4AgGe3", "space_group": "P-4m2", "property": "Bader charges", "method": {"name": "r²SCAN, with Bader's analysis of the density", "program": "our DFT code", "known_error": "In our tests on over 100 crystals, our DFT code's and VASP's mean charges of an element differed by 0.01 e in the median, and by about 0.3 e at most, in perchlorates, where our DFT code's match a calculation with all the electrons."}, "notes": ["Sites are numbered by element in the order of the structure's list, and are given only where an element's atoms differ by 0.05 e or more.", "A Bader charge is not an oxidation state: in a salt it's usually smaller, and in an alloy it also counts how the atoms share the space.", "Our own script averages the atoms' charges, and gives any maximum of the density on a bond between two like atoms of a non-metal or metalloid to those atoms.", "Electrons between the atoms, as in an electride, count as an atom's unless the density has a maximum there."], "values": {"mean_charges_e": {"Ba": 1.29, "Pd": -0.58, "Ag": -0.12, "Ge": -0.05}, "charges_of_unlike_sites_e": {"Pd1": -0.54, "Pd2": -0.54, "Pd3": -0.62, "Ge1": -0.16, "Ge2": 0.01}, "mean_basin_volumes_Å3": {"Ba": 24.5, "Pd": 21.6, "Ag": 19.9, "Ge": 19.6}}, "structure": {"cell": {"a": 4.533, "c": 10.41}, "sites": [["Ba", "2g", 0, 0.5, 0.2527], ["Pd", "1a", 0, 0, 0], ["Pd", "1b", 0.5, 0.5, 0], ["Pd", "2g", 0, 0.5, 0.6404], ["Ag", "1c", 0.5, 0.5, 0.5], ["Ge", "1d", 0, 0, 0.5], ["Ge", "2g", 0, 0.5, 0.8873]], "relaxed_in": "r²SCAN", "starting_structure": "a calculated one from the Alexandria database"}, "ground_state": {"method": "r²SCAN", "program": "our DFT code", "energy_above_hull_meV_per_atom": 63, "magnetic_order": "none"}, "run_times": {"this_property": ["Our DFT code, r²SCAN single point with Bader charges (10 atoms, 432 k-points): 56 s on 4 vCPUs (AMD EPYC)."]}}